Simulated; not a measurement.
{"formula": "K2HoWO4(PO4)", "space_group": "Ibca", "property": "effective masses", "method": {"name": "r²SCAN without spin–orbit coupling or phonons, as the bare bands' conductivity masses, averaged over each edge's carriers at 300 K", "program": "Our DFT code and BoltzTraP2 26.3.1"}, "notes": ["A carrier's mass is the harmonic mean over directions.", "The distance to the next band is the least at one k-point, among the states within 0.1 eV of the edge.", "Spin–orbit coupling on its heavy atoms can change the masses markedly.", "Real 4f levels, which are left out, can lie within the gap, and then take the place of a band edge.", "Values are capped at 50 mₑ. A heavier mass is only rough, and the interpolation's noise can make it far too light.", "Coordinates of k are in the reciprocal axes of the conventional cell.", "The remaining notes are on the crystal's structure and ground state.", "Ho is calculated as trivalent, with its 4f electrons held in the core, so their moment and levels are left out. Its PAW file is pslibrary's, regenerated with an added f projector that was set by agreement with VASP.", "The gap in r²SCAN is usually too narrow, but the 4f levels that are left out, above all Pr's and Tb's, can really lie inside a wide gap, and make the real one narrower still.", "The ground state's values with spin–orbit coupling are our DFT code's without it, plus the changes that VASP finds in r²SCAN, since our DFT code can't add it with our PAW files that hold 4f electrons in the core."], "caution": "Some of these results are doubtful; see the notes after them.", "values": {"electron_mass_mₑ": 4.5, "electron_masses_by_direction_mₑ": {"along a": 2.1, "along b": 6.1, "along c": 26}, "electron_density_of_states_mass_mₑ": 4.1, "effective_density_of_conduction_states_at_300_K_per_cm3": 2.1e+20, "conduction_bottom_at": "Γ", "distance_to_the_next_conduction_band_eV": 0.0, "hole_mass_mₑ": 4.1, "hole_masses_by_direction_mₑ": {"along a": 2.0, "along b": 4.5, "along c": "over 50"}, "hole_density_of_states_mass_mₑ": 5.1, "effective_density_of_valence_states_at_300_K_per_cm3": 2.9e+20, "valence_top_at": "zone-boundary point k = (0, 0, 1)", "distance_to_the_next_valence_band_eV": 0.0}, "structure": {"cell": {"a": 6.86, "b": 12.085, "c": 19.728}, "sites": [["K", "16f", 0.0299, 0.0803, 0.1563], ["Ho", "8d", 0.25, 0.324, 0], ["W", "8e", 0, 0.25, 0.3361], ["P", "8d", 0.25, 0.0691, 0], ["O", "16f", 0.0538, 0.1337, 0.7851], ["O", "16f", 0.076, 0.1502, 0.007], ["O", "16f", 0.2119, 0.2222, 0.3868], ["O", "16f", 0.2337, 0.0072, 0.5616]], "relaxed_in": "r²SCAN", "starting_structure": "a measured one from the Crystallography Open Database"}, "ground_state": {"method": "r²SCAN", "program": "our DFT code", "energy_above_hull_meV_per_atom": 0, "magnetic_order_without_4f_moments": "none"}, "notes_on_the_results": {"notes": ["The valence band comes within 0.02 eV of its top at Γ too.", "Holes, whose edge lies at the zone-boundary point k = (0, 0, 1): 1.97 mₑ along a, 4.48 along b and 3300 along c, with a harmonic mean of 4.10. Their band comes within 0.02 eV of that edge at Γ, where the gap counts as direct. Their density-of-states mass, with all bands and valleys, is 5.11 mₑ. At the edge's own wavevector, the next band lies 0.07 eV lower. Among the states within 0.1 eV of the edge, that vertical distance falls to zero."], "on_the_method": {"known_error": "We have no test on bands as narrow as its electrons' and holes', whose masses depend strongly on the functional, and whose real carriers often hop as small polarons."}}, "run_times": {"this_property": ["Our DFT code, r²SCAN single point with band energies, 6 runs (52 atoms, 16 k-points): from 33 s (bands at 17 k-points) to 9.2 min (bands at 320 k-points) on 16 vCPUs, summing to 14 min.", "BoltzTraP2, band interpolation and Boltzmann transport (52 atoms, 18 bands, 156 irreducible k-points): 9 s on 4 vCPUs (AMD EPYC).", "Together these used 3.8 vCPU-hours."]}}